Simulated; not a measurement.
{"formula": "Cu2Te2Se5", "space_group": "C2/m", "property": "band gap", "method": {"name": "HSE06, without phonons or spin–orbit coupling, but for the values that name the coupling", "program": "dft", "known_error": "In our tests HSE06 closed several narrow gaps, of up to 0.3 eV, and an optical one of 0.75 eV. A zero can also be false where the real crystal has a lower symmetry."}, "notes": ["The calculation keeps the crystal's symmetry, so it could miss a gap that needs orbitals or charges to order, or atoms to pair.", "The remaining notes are on the crystal's structure and ground state.", "r²SCAN+rVV10 puts Cu's and Ag's filled d levels too high, so such a compound's gap is typically 0.6 to 1.1 eV too narrow, and can close."], "values": {"band_gap_eV": 0.0, "band_gap_with_spin_orbit_eV": 0.0}, "structure": {"cell": {"a": 17.774, "b": 4.037, "c": 6.422, "beta": 99.38}, "sites": [["Cu", "4i", 0.1286, 0, 0.8849], ["Te", "4i", 0.4232, 0, 0.6913], ["Se", "2a", 0, 0, 0], ["Se", "4i", 0.1525, 0, 0.5424], ["Se", "4i", 0.324, 0, 0.9368]], "relaxed_in": "r²SCAN+rVV10", "starting_structure": "a calculated one from the Alexandria database"}, "ground_state": {"method": "r²SCAN+rVV10", "program": "dft", "energy_above_hull_meV_per_atom": 99, "band_gap_eV": 0.0, "band_gap_with_spin_orbit_eV": 0.0, "magnetic_order": "none"}, "notes_on_the_results": {"notes": ["The bands touch, cross or nearly do, so any gap is under 0.05 eV.", "The band edges aren't followed once the gap has closed, so how far the bands overlap or have crossed is unknown.", "When HSE06 is made self-consistent with spin–orbit coupling, any gap is still under 0.05 eV."]}, "run_times": {"this_property": ["HSE06 single point with band energies (9 atoms, 100 k-points, bands at 8 k-points): 47 s on 16 vCPUs (AMD EPYC).", "HSE06 single point (9 atoms, 100 k-points): 32 s on 16 vCPUs (AMD EPYC).", "HSE06+SOC single point with band energies (9 atoms, 100 k-points, bands at 3 k-points): 4.5 min on 32 vCPUs (Intel Xeon).", "Together these used 2.7 vCPU-hours."]}}